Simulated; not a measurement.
{"material": "P6₃mc AlN(10-10) on Ia-3 AgSbF₆(100)", "family": "junctions of semiconductors and insulators", "design": {"substrate": "AgSbF6", "film": "AlN", "fit": 1}, "method": "One abrupt interface between two stoichiometric slabs in vacuum, at 0 K, with the film strained to the substrate. Indices are on the axes of each space group's standard setting. Each crystal was relaxed beforehand in r²SCAN+rVV10 in VASP. The learned potential PET-MAD ranked its faces and endings, and with D3 chose the arrangement, and but for magnetic metals and some other magnets set the film's thinning and inner displacements and each slab's far face, which DFT holds as they are. r²SCAN+rVV10 in our DFT code (PAW, 480 eV, dipole correction) relaxed up to 6 Å on each side of the interface, and the same atoms of each slab alone, for up to three pairs of endings. The values are those of the pair with the highest work of separation less the cost of its two cuts, which is the potential's less what the bare slabs gain in DFT. Band edges are those of the unstrained bulk crystals in HSE06, plus any spin–orbit shift from r²SCAN in VASP, lined up by the atoms' potentials in each slab's middle, and followed to the interface along any field there.", "check_against_measurements": {"summary": "The valence offsets were compared with published measurements on 103 pairs, whatever face was measured, and the conduction offsets on 40, many of them derived from measured gaps. They were 0.91 and 0.93 eV off (root mean square). Half of the valence offsets were within 0.38 eV, but 19 missed by over 1 eV, and the worst by 3.9 eV. Sorted afterwards, those with a face that is said to be made neutral by a partly filled plane, or with a warning of a field, did no better than predicting no change, and those with a gap of over 6 eV were about 1.2 eV off. The work and the dipole are unchecked. About a fifth of the library was added after this comparison: most of its magnets, ordered alloys and semimetals, every crystal of over 24 atoms, and those with Pr, Nd or a noble gas.", "properties": {"valence offset": {"bar": "missed, with a mean error in a change of 0.92 eV, against a bar of 0.35 and 1.76 for predicting no change", "least_change_taken_as_resolved": "0.95 eV"}, "conduction offset": {"bar": "missed, with a mean error in a change of 0.70 eV, against a bar of 0.35 and 1.42 for predicting no change", "least_change_taken_as_resolved": "0.95 eV"}}}, "warnings": ["Only those faces of AgSbF₆ that have small cells were tried, so it may have one of lower energy.", "Nothing tests how far the two crystals would react in time, or whether this interface could be grown. Other faces, endings or oxygen contents can give very different values."], "caution": "Some of these results are doubtful; see the notes after them.", "substrate": {"formula": "AgSbF6", "space_group": "Ia-3", "lattice_lengths_A": [9.587, 9.587, 9.587], "face": "(100)", "cells_in_the_ending": 1, "outer_planes_before_relaxing": "Ag₂, F₄ at 1.0 Å, F₄ at 1.3 Å, F₄ at 1.8 Å (the cut goes through a plane of Ag₄, and leaves it partly filled, with Ag₂)", "on_the_relaxed_bare_face": "each element's outermost atom lies at a depth of 0.0 Å for F, 0.0 Å for Ag and 1.4 Å for Sb", "hse06_gap_eV": 3.34, "r2scan_rvv10_gap_without_spin_orbit_coupling_eV": 2.0, "spin_orbit_coupling_included": true, "bare_ionisation_energy_eV": 8.31, "bare_electron_affinity_eV": 4.98}, "film": {"formula": "AlN", "space_group": "P6_3mc", "lattice_lengths_A": [3.102, 3.102, 4.972], "face": "(10-10)", "cells_in_the_ending": 1, "outer_planes_before_relaxing": "AlN, AlN at 0.9 Å, AlN at 2.7 Å", "on_the_relaxed_bare_face": "each element's outermost atom lies at a depth of 0.0 Å for N and 0.2 Å for Al", "note": "The lattice lengths are the unstrained crystal's, and the bare levels the strained film's.", "hse06_gap_eV": 5.64, "r2scan_rvv10_gap_without_spin_orbit_coupling_eV": 4.88, "spin_orbit_coupling_included": false, "bare_ionisation_energy_eV": 6.8, "bare_electron_affinity_eV": 1.16}, "fit": "6 cells of AlN(10-10) on 1 of AgSbF₆(100), with [0001] along [001], in 91.9 Å² and 296 atoms; the film is strained by +3.0% and −3.6% in the plane and +0.1% along its normal", "values": {"valence_offset_eV": 2.04, "conduction_offset_eV": 4.34, "work_of_separation_J_per_m2": 1.12, "shortest_distance_across_A": 1.94, "interface_dipole_eV": 0.53, "alignment": "staggered (type II), with the lower conduction edge in AgSbF₆ and the higher valence edge in AlN"}, "standard_errors": {}, "definitions": {"valence_offset_eV": "The film's valence edge less the substrate's.", "conduction_offset_eV": "The film's conduction edge less the substrate's.", "work_of_separation_J_per_m2": "The energy to part the interface into two relaxed slabs, with the film still strained.", "shortest_distance_across_A": "The shortest distance between an atom of the substrate and one of the film.", "interface_dipole_eV": "How far joining raises the film's levels against the substrate's, from where a common vacuum level puts them."}, "search": ["the learned potential PET-MAD, with D3's dispersion, relaxed 32 placings, and has a work of separation of 1.40 J/m² for this one", "AgSbF₆ ends, before relaxing and in one cell of its face, in Ag₂, F₄ at 1.0 Å, F₄ at 1.3 Å, F₄ at 1.8 Å (the cut goes through a plane of Ag₄, and leaves it partly filled, with Ag₂)", "AlN ends, before relaxing and in one cell of its face, in AlN, AlN at 0.9 Å, AlN at 2.7 Å"], "other_endings": [], "bonding": "shortest distance across 1.94 Å (Al–F, the film's atom first); contacts within 1.17 times their covalent radii and 0.7 Å of both atoms' shortest: Al–F 5.4 per nm² at 1.94–2.00 Å, N–Ag 3.3 per nm² at 2.09–2.46 Å, Al–Ag 1.1 per nm² at 2.63 Å", "structure": {"cell_A": [[9.587, 0.0, 0.0], [0.0, 9.587, 0.0], [0.0, 0.0, 50.4]], "symbols": "Ag Ag F F F F F F F F F F F F Sb Sb Sb Sb F F F F F F F F F F F F Ag Ag Ag Ag F F F F F F F F F F F F Sb Sb Sb Sb F F F F F F F F F F F F Ag Ag Ag Ag F F F F F F F F F F F F Sb Sb Sb Sb F F F F F F F F F F F F Ag Ag Ag Ag F F F F F F F F F F F F Sb Sb Sb Sb F F F F F F F F F F F F Ag Ag Al N Al N Al N Al N Al N Al N Al N Al N Al N Al N Al N Al N Al N Al N Al N Al N Al N Al N Al N Al N Al N Al N Al N Al N Al N Al N Al N Al N Al N Al N Al N Al N Al N Al N Al N Al N Al N Al N Al N Al N Al N Al N Al N Al N Al N Al N Al N Al N Al N Al N Al N Al N Al N Al N Al N Al N Al N Al N Al N Al N Al N Al N Al N Al N Al N Al N Al N Al N Al N Al N Al N Al N Al N Al N Al N Al N Al N Al N Al N Al N Al N Al N Al N Al N", "substrate_atoms": 128, "positions_from_the_learned_potential_A": [[7.29, 6.81, 7.1], [7.08, 2.76, 7.07], [8.57, 4.52, 7.03], [3.6, 0.52, 7.11], [5.8, 5.05, 7.02], [1.2, 9.05, 7.11], [0.63, 6.43, 7.51], [9.16, 1.59, 7.34], [5.22, 7.99, 7.32], [4.16, 3.14, 7.52], [1.48, 3.79, 7.84], [3.31, 5.79, 7.85], [8.22, 8.74, 7.74], [6.16, 0.84, 7.74], [0.16, 4.93, 8.53], [4.63, 4.65, 8.52], [0.11, 0.15, 8.46], [4.69, 9.43, 8.45], [8.26, 5.94, 9.22], [6.13, 3.64, 9.2], [1.5, 1.18, 9.23], [3.3, 8.4, 9.23], [9.0, 3.46, 9.5], [0.47, 8.28, 9.64], [4.33, 1.3, 9.64], [5.38, 6.12, 9.49], [1.2, 5.43, 10.04], [5.91, 8.8, 9.79], [3.61, 4.16, 10.04], [8.48, 0.79, 9.8], [2.61, 2.21, 11.08], [2.18, 7.37, 11.09], [7.02, 7.06, 11.04], [7.35, 2.51, 11.03], [3.7, 9.0, 11.94], [8.49, 5.38, 11.94], [1.09, 0.59, 11.94], [5.89, 4.21, 11.94], [5.38, 1.44, 12.29], [4.21, 6.24, 12.29], [0.59, 3.35, 12.29], [9.0, 8.15, 12.29], [6.24, 8.49, 12.8], [8.15, 1.09, 12.8], [3.35, 3.7, 12.8], [1.44, 5.89, 12.8], [4.79, 0.0, 13.38], [0.0, 0.0, 13.38], [4.79, 4.79, 13.38], [0.0, 4.79, 13.38], [3.35, 1.09, 13.97], [1.44, 8.49, 13.97], [6.24, 5.89, 13.97], [8.15, 3.7, 13.97], [4.21, 8.15, 14.48], [5.38, 3.35, 14.48], [9.0, 6.24, 14.48], [0.59, 1.44, 14.48], [5.89, 0.59, 14.83], [1.09, 4.21, 14.83], [8.49, 9.0, 14.83], [3.7, 5.38, 14.83], [7.19, 7.19, 15.78], [7.19, 2.4, 15.78], [2.4, 2.4, 15.78], [2.4, 7.19, 15.78], [8.49, 4.21, 16.74], [3.7, 0.59, 16.74], [5.89, 5.38, 16.74], [1.09, 9.0, 16.74], [0.59, 6.24, 17.08], [9.0, 1.44, 17.08], [5.38, 8.15, 17.08], [4.21, 3.35, 17.08], [1.44, 3.7, 17.59], [3.35, 5.89, 17.59], [8.15, 8.49, 17.59], [6.24, 1.09, 17.59], [0.0, 4.79, 18.18], [4.79, 4.79, 18.18], [0.0, 0.0, 18.18], [4.79, 0.0, 18.18], [8.15, 5.89, 18.76], [6.24, 3.7, 18.76], [1.44, 1.09, 18.76], [3.35, 8.49, 18.76], [9.0, 3.35, 19.27], [0.59, 8.15, 19.27], [4.21, 1.44, 19.27], [5.38, 6.24, 19.27], [1.09, 5.38, 19.62], [5.89, 9.0, 19.62], [3.7, 4.21, 19.62], [8.49, 0.59, 19.62], [2.31, 2.44, 20.47], [2.42, 7.13, 20.46], [7.2, 7.27, 20.46], [7.3, 2.52, 20.61], [3.76, 9.13, 21.33], [8.7, 5.47, 21.32], [0.26, 1.45, 21.9], [4.91, 3.92, 22.06], [5.67, 1.45, 21.81], [4.15, 6.59, 22.03], [1.2, 3.81, 22.16], [8.76, 8.45, 21.8], [6.06, 8.55, 22.72], [7.7, 0.88, 23.38], [3.12, 5.02, 23.79], [1.06, 6.32, 22.79], [4.67, 0.22, 22.83], [9.37, 0.08, 23.11], [4.91, 5.36, 23.25], [9.41, 4.85, 22.95], [3.29, 1.58, 22.86], [1.53, 8.99, 22.9], [6.62, 5.85, 22.65], [8.16, 3.43, 22.91], [3.76, 8.66, 24.01], [5.44, 4.14, 24.73], [8.54, 5.93, 24.19], [0.45, 1.13, 24.68], [5.3, 0.98, 24.59], [0.53, 4.07, 24.69], [9.15, 8.36, 24.49], [5.19, 6.71, 24.71], [2.75, 2.66, 24.78], [1.92, 7.17, 24.72], [2.29, 5.64, 43.19], [0.53, 5.64, 43.38], [0.03, 7.24, 42.62], [7.73, 7.24, 42.55], [2.39, 7.24, 40.7], [0.52, 7.24, 40.73], [0.01, 8.84, 39.87], [7.71, 8.83, 39.87], [2.4, 5.64, 38.05], [0.52, 5.64, 38.05], [0.0, 7.24, 37.17], [7.71, 7.24, 37.18], [2.4, 7.24, 35.36], [0.52, 7.24, 35.36], [0.0, 8.83, 34.48], [7.71, 8.83, 34.49], [2.4, 5.64, 32.67], [0.52, 5.64, 32.67], [0.0, 7.24, 31.79], [7.71, 7.24, 31.8], [2.41, 7.24, 29.97], [0.52, 7.25, 29.97], [9.58, 8.85, 29.11], [7.7, 8.84, 29.15], [2.43, 5.62, 27.27], [0.55, 5.66, 27.26], [9.44, 7.26, 26.6], [7.67, 7.24, 26.6], [7.09, 5.64, 43.19], [5.33, 5.64, 43.38], [4.82, 7.24, 42.62], [2.94, 7.24, 42.55], [7.19, 7.24, 40.7], [5.31, 7.24, 40.73], [4.81, 8.84, 39.87], [2.92, 8.83, 39.87], [7.19, 5.64, 38.05], [5.31, 5.64, 38.05], [4.8, 7.24, 37.17], [2.92, 7.24, 37.18], [7.19, 7.24, 35.36], [5.31, 7.24, 35.36], [4.8, 8.83, 34.48], [2.92, 8.83, 34.49], [7.19, 5.64, 32.67], [5.31, 5.64, 32.67], [4.8, 7.24, 31.79], [2.92, 7.24, 31.8], [7.2, 7.24, 29.98], [5.31, 7.25, 29.98], [4.8, 8.84, 29.09], [2.92, 8.84, 29.11], [7.21, 5.62, 27.31], [5.33, 5.64, 27.34], [4.83, 7.2, 26.5], [2.98, 7.24, 26.52], [2.29, 2.44, 43.19], [0.53, 2.44, 43.38], [0.03, 4.04, 42.62], [7.73, 4.04, 42.55], [2.39, 4.04, 40.7], [0.52, 4.04, 40.73], [0.01, 5.64, 39.87], [7.71, 5.64, 39.87], [2.4, 2.44, 38.05], [0.52, 2.44, 38.05], [0.0, 4.04, 37.17], [7.71, 4.04, 37.18], [2.4, 4.04, 35.36], [0.52, 4.04, 35.36], [0.0, 5.64, 34.48], [7.71, 5.64, 34.49], [2.4, 2.44, 32.67], [0.52, 2.44, 32.67], [0.0, 4.04, 31.79], [7.71, 4.04, 31.8], [2.41, 4.05, 29.99], [0.53, 4.04, 29.98], [0.0, 5.64, 29.11], [7.72, 5.64, 29.16], [2.44, 2.44, 27.36], [0.55, 2.46, 27.29], [9.5, 4.05, 26.51], [7.72, 4.04, 26.56], [7.09, 2.44, 43.19], [5.33, 2.44, 43.38], [4.82, 4.04, 42.62], [2.94, 4.04, 42.55], [7.19, 4.04, 40.7], [5.31, 4.04, 40.73], [4.81, 5.64, 39.87], [2.92, 5.64, 39.87], [7.19, 2.44, 38.05], [5.31, 2.44, 38.05], [4.8, 4.04, 37.17], [2.92, 4.04, 37.18], [7.19, 4.04, 35.36], [5.31, 4.04, 35.36], [4.8, 5.64, 34.48], [2.92, 5.64, 34.49], [7.19, 2.44, 32.67], [5.31, 2.44, 32.67], [4.8, 4.04, 31.79], [2.92, 4.04, 31.8], [7.21, 4.04, 29.98], [5.32, 4.04, 29.99], [4.8, 5.64, 29.14], [2.92, 5.64, 29.12], [7.23, 2.44, 27.28], [5.35, 2.42, 27.3], [4.84, 4.04, 26.57], [3.02, 4.02, 26.56], [2.29, 8.83, 43.19], [0.53, 8.83, 43.38], [0.03, 0.84, 42.62], [7.73, 0.84, 42.55], [2.39, 0.84, 40.7], [0.52, 0.85, 40.73], [0.01, 2.44, 39.87], [7.71, 2.44, 39.87], [2.4, 8.83, 38.05], [0.52, 8.83, 38.05], [0.0, 0.85, 37.17], [7.71, 0.85, 37.18], [2.4, 0.85, 35.36], [0.52, 0.85, 35.36], [0.0, 2.44, 34.48], [7.71, 2.44, 34.49], [2.4, 8.83, 32.67], [0.52, 8.83, 32.67], [0.0, 0.85, 31.79], [7.71, 0.85, 31.8], [2.41, 0.84, 29.98], [0.52, 0.85, 29.97], [9.58, 2.45, 29.11], [7.71, 2.44, 29.15], [2.43, 8.87, 27.25], [0.55, 8.86, 27.27], [9.51, 0.87, 26.51], [7.72, 0.85, 26.55], [7.09, 8.83, 43.19], [5.33, 8.83, 43.38], [4.82, 0.84, 42.62], [2.94, 0.84, 42.55], [7.19, 0.84, 40.7], [5.31, 0.85, 40.73], [4.81, 2.44, 39.87], [2.92, 2.44, 39.87], [7.19, 8.83, 38.05], [5.31, 8.83, 38.05], [4.8, 0.85, 37.17], [2.92, 0.85, 37.18], [7.19, 0.85, 35.36], [5.31, 0.85, 35.36], [4.8, 2.44, 34.48], [2.92, 2.44, 34.49], [7.19, 8.83, 32.67], [5.31, 8.83, 32.67], [4.8, 0.85, 31.79], [2.92, 0.85, 31.8], [7.2, 0.85, 29.98], [5.32, 0.83, 29.98], [4.81, 2.43, 29.11], [2.93, 2.44, 29.17], [7.2, 8.86, 27.28], [5.31, 8.84, 27.25], [4.79, 0.86, 26.46], [2.97, 0.89, 26.49]], "relaxed_positions_A": [[7.29, 6.81, 7.1], [7.08, 2.76, 7.07], [8.57, 4.52, 7.03], [3.6, 0.52, 7.11], [5.8, 5.05, 7.02], [1.2, 9.05, 7.11], [0.63, 6.43, 7.51], [9.16, 1.59, 7.34], [5.22, 7.99, 7.32], [4.16, 3.14, 7.52], [1.48, 3.79, 7.84], [3.31, 5.79, 7.85], [8.22, 8.74, 7.74], [6.16, 0.84, 7.74], [0.16, 4.93, 8.53], [4.63, 4.65, 8.52], [0.11, 0.15, 8.46], [4.69, 9.43, 8.45], [8.26, 5.94, 9.22], [6.13, 3.64, 9.2], [1.5, 1.18, 9.23], [3.3, 8.4, 9.23], [9.0, 3.46, 9.5], [0.47, 8.28, 9.64], [4.33, 1.3, 9.64], [5.38, 6.12, 9.49], [1.2, 5.43, 10.04], [5.91, 8.8, 9.79], [3.61, 4.16, 10.04], [8.48, 0.79, 9.8], [2.61, 2.21, 11.08], [2.18, 7.37, 11.09], [7.02, 7.06, 11.04], [7.35, 2.51, 11.03], [3.7, 9.0, 11.94], [8.49, 5.38, 11.94], [1.09, 0.59, 11.94], [5.89, 4.21, 11.94], [5.38, 1.44, 12.29], [4.21, 6.24, 12.29], [0.59, 3.35, 12.29], [9.0, 8.15, 12.29], [6.24, 8.49, 12.8], [8.15, 1.09, 12.8], [3.35, 3.7, 12.8], [1.44, 5.89, 12.8], [4.79, 0.0, 13.38], [0.0, 0.0, 13.38], [4.79, 4.79, 13.38], [0.0, 4.79, 13.38], [3.35, 1.09, 13.97], [1.44, 8.49, 13.97], [6.24, 5.89, 13.97], [8.15, 3.7, 13.97], [4.21, 8.15, 14.48], [5.38, 3.35, 14.48], [9.0, 6.24, 14.48], [0.59, 1.44, 14.48], [5.89, 0.59, 14.83], [1.09, 4.21, 14.83], [8.49, 9.0, 14.83], [3.7, 5.38, 14.83], [7.19, 7.19, 15.78], [7.19, 2.4, 15.78], [2.4, 2.4, 15.78], [2.4, 7.19, 15.78], [8.49, 4.21, 16.74], [3.7, 0.59, 16.74], [5.89, 5.38, 16.74], [1.09, 9.0, 16.74], [0.59, 6.24, 17.08], [9.0, 1.44, 17.08], [5.38, 8.15, 17.08], [4.21, 3.35, 17.08], [1.44, 3.7, 17.59], [3.35, 5.89, 17.59], [8.15, 8.49, 17.59], [6.24, 1.09, 17.59], [0.0, 4.79, 18.18], [4.79, 4.79, 18.18], [0.0, 0.0, 18.18], [4.79, 0.0, 18.18], [8.15, 5.89, 18.76], [6.24, 3.7, 18.76], [1.44, 1.09, 18.76], [3.35, 8.49, 18.76], [9.0, 3.35, 19.27], [0.59, 8.15, 19.27], [4.21, 1.44, 19.27], [5.38, 6.24, 19.27], [1.09, 5.38, 19.62], [5.89, 9.0, 19.62], [3.7, 4.21, 19.62], [8.49, 0.59, 19.62], [2.36, 2.41, 20.58], [2.31, 7.24, 20.66], [7.15, 7.22, 20.57], [7.34, 2.57, 20.7], [3.79, 9.13, 21.31], [8.69, 5.37, 21.31], [0.29, 1.41, 21.85], [4.81, 3.86, 22.1], [5.69, 1.43, 21.79], [4.14, 6.58, 22.03], [1.18, 3.8, 22.18], [8.77, 8.45, 21.74], [6.06, 8.52, 22.67], [7.72, 0.87, 23.29], [3.09, 5.03, 23.82], [1.03, 6.31, 22.79], [4.69, 0.22, 22.84], [9.38, 0.06, 23.08], [4.87, 5.34, 23.27], [9.39, 4.82, 22.99], [3.3, 1.56, 22.81], [1.53, 8.94, 22.8], [6.56, 5.74, 22.54], [8.15, 3.4, 22.93], [3.74, 8.67, 23.99], [5.43, 4.12, 24.73], [8.42, 5.9, 24.16], [0.47, 1.09, 24.64], [5.32, 0.98, 24.57], [0.52, 4.08, 24.7], [9.11, 8.31, 24.4], [5.22, 6.71, 24.67], [2.7, 2.62, 24.76], [1.93, 7.18, 24.72], [2.31, 5.63, 43.22], [0.55, 5.63, 43.41], [0.04, 7.23, 42.65], [7.75, 7.23, 42.58], [2.41, 7.23, 40.73], [0.53, 7.23, 40.76], [0.03, 8.83, 39.89], [7.73, 8.83, 39.9], [2.41, 5.63, 38.08], [0.53, 5.63, 38.07], [0.02, 7.23, 37.2], [7.72, 7.23, 37.2], [2.41, 7.23, 35.39], [0.53, 7.23, 35.38], [0.02, 8.83, 34.51], [7.72, 8.83, 34.52], [2.41, 5.63, 32.7], [0.53, 5.63, 32.69], [0.02, 7.23, 31.82], [7.72, 7.23, 31.83], [2.42, 7.23, 30.0], [0.54, 7.24, 29.99], [9.59, 8.84, 29.14], [7.72, 8.83, 29.15], [2.44, 5.6, 27.3], [0.56, 5.64, 27.29], [9.47, 7.25, 26.64], [7.69, 7.22, 26.6], [7.1, 5.63, 43.22], [5.34, 5.63, 43.41], [4.84, 7.23, 42.65], [2.95, 7.23, 42.58], [7.2, 7.23, 40.73], [5.33, 7.23, 40.76], [4.82, 8.83, 39.89], [2.94, 8.83, 39.9], [7.21, 5.63, 38.08], [5.33, 5.63, 38.07], [4.81, 7.23, 37.2], [2.93, 7.23, 37.2], [7.21, 7.23, 35.39], [5.33, 7.23, 35.38], [4.81, 8.83, 34.51], [2.93, 8.83, 34.52], [7.21, 5.63, 32.7], [5.33, 5.63, 32.69], [4.81, 7.23, 31.82], [2.93, 7.23, 31.83], [7.21, 7.23, 30.01], [5.32, 7.23, 30.0], [4.81, 8.83, 29.12], [2.93, 8.83, 29.12], [7.22, 5.61, 27.32], [5.33, 5.62, 27.34], [4.83, 7.19, 26.52], [2.99, 7.22, 26.52], [2.31, 2.43, 43.22], [0.55, 2.43, 43.41], [0.04, 4.03, 42.65], [7.75, 4.03, 42.58], [2.41, 4.03, 40.73], [0.53, 4.03, 40.76], [0.03, 5.63, 39.89], [7.73, 5.63, 39.9], [2.41, 2.43, 38.08], [0.53, 2.44, 38.07], [0.02, 4.03, 37.2], [7.72, 4.03, 37.2], [2.41, 4.03, 35.39], [0.53, 4.03, 35.38], [0.02, 5.63, 34.51], [7.72, 5.63, 34.52], [2.41, 2.43, 32.7], [0.53, 2.44, 32.69], [0.02, 4.03, 31.82], [7.72, 4.03, 31.83], [2.42, 4.03, 30.02], [0.54, 4.03, 30.0], [0.01, 5.63, 29.15], [7.73, 5.63, 29.17], [2.44, 2.42, 27.38], [0.56, 2.45, 27.31], [9.51, 4.04, 26.55], [7.73, 4.03, 26.56], [7.1, 2.43, 43.22], [5.34, 2.43, 43.41], [4.84, 4.03, 42.65], [2.95, 4.03, 42.58], [7.2, 4.03, 40.73], [5.33, 4.03, 40.76], [4.82, 5.63, 39.89], [2.94, 5.63, 39.9], [7.21, 2.43, 38.08], [5.33, 2.44, 38.07], [4.81, 4.03, 37.2], [2.93, 4.03, 37.2], [7.21, 4.03, 35.39], [5.33, 4.03, 35.38], [4.81, 5.63, 34.51], [2.93, 5.63, 34.52], [7.21, 2.43, 32.7], [5.33, 2.44, 32.69], [4.81, 4.03, 31.82], [2.93, 4.03, 31.83], [7.21, 4.03, 30.01], [5.33, 4.03, 30.0], [4.8, 5.63, 29.16], [2.93, 5.63, 29.14], [7.24, 2.42, 27.29], [5.35, 2.41, 27.31], [4.83, 4.02, 26.58], [3.01, 4.0, 26.54], [2.31, 8.83, 43.22], [0.55, 8.83, 43.41], [0.04, 0.84, 42.65], [7.75, 0.84, 42.58], [2.41, 0.84, 40.73], [0.53, 0.84, 40.76], [0.03, 2.44, 39.89], [7.73, 2.43, 39.9], [2.41, 8.83, 38.08], [0.53, 8.83, 38.07], [0.02, 0.84, 37.2], [7.72, 0.84, 37.2], [2.41, 0.84, 35.39], [0.53, 0.84, 35.38], [0.02, 2.43, 34.51], [7.72, 2.43, 34.52], [2.41, 8.83, 32.7], [0.53, 8.83, 32.69], [0.02, 0.84, 31.82], [7.72, 0.84, 31.83], [2.42, 0.83, 30.02], [0.54, 0.84, 30.0], [9.59, 2.44, 29.14], [7.72, 2.43, 29.16], [2.45, 8.86, 27.27], [0.57, 8.85, 27.29], [9.53, 0.86, 26.54], [7.75, 0.84, 26.52], [7.1, 8.83, 43.22], [5.34, 8.83, 43.41], [4.84, 0.84, 42.65], [2.95, 0.84, 42.58], [7.2, 0.84, 40.73], [5.33, 0.84, 40.76], [4.82, 2.44, 39.89], [2.94, 2.43, 39.9], [7.21, 8.83, 38.08], [5.33, 8.83, 38.07], [4.81, 0.84, 37.2], [2.93, 0.84, 37.2], [7.21, 0.84, 35.39], [5.33, 0.84, 35.38], [4.81, 2.43, 34.51], [2.93, 2.43, 34.52], [7.21, 8.83, 32.7], [5.33, 8.83, 32.69], [4.81, 0.84, 31.82], [2.93, 0.84, 31.83], [7.21, 0.84, 30.01], [5.33, 0.83, 30.0], [4.82, 2.42, 29.14], [2.94, 2.43, 29.18], [7.21, 8.85, 27.28], [5.32, 8.82, 27.26], [4.79, 0.85, 26.49], [2.97, 0.88, 26.48]], "largest_force_eV_per_A": 0.034}, "notes_on_the_results": {"warnings": ["AgSbF₆'s bare levels, and so the dipole, are those of its partly filled plane, and may be far from a real surface's. So may the line-up, where the crystals hardly bond.", "The joined cell has rearranged, moving an atom of F in AgSbF₆ by 2.0 Å, and another search could end elsewhere.", "AgSbF₆ relaxed to a volume 6% under that of the measured structure from which it started."]}, "run_times": ["structure search with the learned potential PET-MAD and D3 (296 atoms): 873 s on 16 vCPUs (Intel Xeon).", "r²SCAN+rVV10 potentials and edges of a bulk crystal in our DFT code, 2 runs (4 to 32 atoms): 4 to 9 s each on 16 vCPUs (AMD EPYC).", "HSE06 band edges of a bulk crystal in our DFT code (32 atoms): 10 s on 60 vCPUs (AMD EPYC).", "HSE06 band edges of a bulk crystal in our DFT code (4 atoms): 8 s on 16 vCPUs (Intel Xeon).", "r²SCAN+rVV10 relaxation of a slab in our DFT code, 3 runs (128 to 296 atoms): 77 to 1,186 s each on 16 vCPUs (AMD EPYC).", "r²SCAN+rVV10 single point of a slab in our DFT code, 3 runs (128 to 296 atoms): 30 to 316 s each on 16 vCPUs (AMD EPYC, Intel Xeon)."]}